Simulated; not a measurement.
{"series": "Core levels after adsorption of the hydrogen halides on bare RuAl(110)", "what_changes": "the halogen", "about": "These values are gathered from the members' own records, and the series may have further members that aren't given here. A pair of members is compared in the methods that have both. The methods disagree on it if two put it in opposite orders, each by more than any stated margin, and it's otherwise too close to tell if one is within that margin. Signs are counted likewise. A percentage is null where the mean size is within the margin. Agreement between methods doesn't show that they're right.", "quantities": [{"quantity": "shift of the named atom's line from the free molecule's, in eV", "methods_and_checks": ["Plane-wave PAW DFT in VASP 6.6.1, as the difference of total energies with and without a core hole, corrected on a surface for the hole's periodic images. Each functional takes the same structure, which r²SCAN+rVV10 in our DFT code relaxed, mostly from a learned potential's proposal. Each element's binding energies are tied to one measured line, so the functionals' agreement on their size shows little, and it's their changes between members that test them. The runs have a frozen core, and on our test molecules r²SCAN's 2p shifts of Al, Si, P and S were on average 6 to 7% larger than all-electron PySCF's, by up to 0.6 eV, and some metals' were off by as large a share or more. A small shift whose initial- and final-state parts nearly cancel can be off by a larger one. A member with unlike atoms of an element gives the sort that its note names. Unless the quantity names an element, that atom can be of another element from one member to the next, as the one that binds comes first. Outside metals each face has its own zero, its vacuum level, so a change of binding energy between faces includes that of their potentials, and spectra wouldn't show it as it stands. Members can differ in their site and coverage, and their own records have the known errors."], "members": [{"member": "HCl", "note": "2p3/2 of Cl in HCl, bonded to H, and to Ru of the surface; counted from free HCl's Cl bonded to H; its sort is unchecked against measurements", "r²SCAN": -1.93, "RPBE": -2.17, "PBEsol": -1.97}, {"member": "HBr", "note": "3d5/2 of Br in HBr, bonded to H, and to Ru of the surface; counted from free HBr's Br bonded to H; its sort is unchecked against measurements", "r²SCAN": -1.86, "RPBE": -2.07, "PBEsol": -1.88}, {"member": "HI", "note": "3d5/2 of I in HI, bonded to H, and to 2 Ru of the surface; counted from free HI's I bonded to H; its sort is unchecked against measurements", "r²SCAN": -1.79, "RPBE": -2.01, "PBEsol": -1.8}], "agreement": {"margin": 0.1, "all methods": {"on_each_member's_sign": {"agree": 3, "disagree": 0}, "on_each_pair's_order": {"agree": 1, "disagree": 0, "too_close_to_tell": 2}}, "RPBE against r²SCAN": {"on_each_member's_sign": {"agree": 3, "disagree": 0}, "on_each_pair's_order": {"agree": 1, "disagree": 0, "too_close_to_tell": 2}, "mean_difference": -0.223, "mean_absolute_difference_as_percent_of_the_mean_size": 12.0, "mean_absolute_difference_in_changes_between_members_as_percent_of_their_mean_size": null}, "PBEsol against r²SCAN": {"on_each_member's_sign": {"agree": 3, "disagree": 0}, "on_each_pair's_order": {"agree": 1, "disagree": 0, "too_close_to_tell": 2}, "mean_difference": -0.0233, "mean_absolute_difference_as_percent_of_the_mean_size": 1.3, "mean_absolute_difference_in_changes_between_members_as_percent_of_their_mean_size": null}}}, {"quantity": "shift from the substrate's own line, of a surface atom that the species has changed, in eV", "methods_and_checks": ["Plane-wave PAW DFT in VASP 6.6.1, as the difference of total energies with and without a core hole, corrected on a surface for the hole's periodic images. Each functional takes the same structure, which r²SCAN+rVV10 in our DFT code relaxed, mostly from a learned potential's proposal. Each element's binding energies are tied to one measured line, so the functionals' agreement on their size shows little, and it's their changes between members that test them. The runs have a frozen core, and on our test molecules r²SCAN's 2p shifts of Al, Si, P and S were on average 6 to 7% larger than all-electron PySCF's, by up to 0.6 eV, and some metals' were off by as large a share or more. A small shift whose initial- and final-state parts nearly cancel can be off by a larger one. A member with unlike atoms of an element gives the sort that its note names. Unless the quantity names an element, that atom can be of another element from one member to the next, as the one that binds comes first. Outside metals each face has its own zero, its vacuum level, so a change of binding energy between faces includes that of their potentials, and spectra wouldn't show it as it stands. Members can differ in their site and coverage, and their own records have the known errors."], "members": [{"member": "HCl", "note": "3d5/2 of surface Ru bonded to 6 Al and 4 Ru, and to Cl of the species; its sort is unchecked against measurements", "r²SCAN": 0.06, "RPBE": 0.05, "PBEsol": 0.07}, {"member": "HBr", "note": "3d5/2 of surface Ru bonded to 6 Al and 4 Ru, and to Br of the species; its sort is unchecked against measurements", "r²SCAN": 0.07, "RPBE": 0.06, "PBEsol": 0.08}, {"member": "HI", "note": "3d5/2 of surface Ru bonded to 6 Al and 4 Ru, and to I of the species; its sort is unchecked against measurements", "r²SCAN": -0.03, "RPBE": -0.03, "PBEsol": -0.02}], "agreement": {"margin": 0.1, "all methods": {"on_each_member's_sign": {"agree": 0, "disagree": 0, "too_close_to_tell": 3}, "on_each_pair's_order": {"agree": 0, "disagree": 0, "too_close_to_tell": 3}}, "RPBE against r²SCAN": {"on_each_member's_sign": {"agree": 0, "disagree": 0, "too_close_to_tell": 3}, "on_each_pair's_order": {"agree": 0, "disagree": 0, "too_close_to_tell": 3}, "mean_difference": -0.00667, "mean_absolute_difference_as_percent_of_the_mean_size": null, "mean_absolute_difference_in_changes_between_members_as_percent_of_their_mean_size": null}, "PBEsol against r²SCAN": {"on_each_member's_sign": {"agree": 0, "disagree": 0, "too_close_to_tell": 3}, "on_each_pair's_order": {"agree": 0, "disagree": 0, "too_close_to_tell": 3}, "mean_difference": 0.01, "mean_absolute_difference_as_percent_of_the_mean_size": null, "mean_absolute_difference_in_changes_between_members_as_percent_of_their_mean_size": null}}}]}